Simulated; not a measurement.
{"material": "amorphous Co₆₉P₂₀Mo₆B₅", "nominal_atomic_percent": {"B": 5.0, "Co": 69.0, "Mo": 6.0, "P": 20.0}, "how_its_cells_were_made": "The learned potential PET-OMat-S 1.0 cooled 4 melts of about 100 atoms (starting temperature 2400 to 2700 K) at 66 to 75 K/ps, with its pressure corrected to DFT's, to 45% of their starting temperature, and then to 300 K in a few ps. VASP, in r²SCAN at one k-point, with collinear spin from a ferromagnetic start, then relaxed each glass's atoms and volume at 0 K. So fast a quench leaves more disorder than a real glass has, and the composition may really crystallise or unmix.", "cell": "Number 3 of 4. One cell's values scatter about the glass's.", "atoms_in_the_cell": {"B": 5, "Co": 69, "Mo": 6, "P": 20}, "structure": {"method": "A learned potential's quench, relaxed in r²SCAN by VASP.", "cubic_cell_side_angstrom": 10.27, "positions_angstrom": {"B": [[4.09, 2.52, 7.78], [0.4, 3.45, 1.97], [8.75, 7.8, 5.25], [2.68, 7.41, 6.02], [0.34, 2.86, 8.18]], "Co": [[9.51, 9.86, 5.94], [6.48, 8.74, 7.17], [2.22, 3.32, 0.91], [1.65, 9.64, 2.38], [7.97, 1.19, 4.8], [0.48, 1.81, 5.24], [5.58, 4.04, 8.53], [8.98, 2.1, 7.02], [0.19, 3.58, 10.09], [2.87, 6.14, 0.22], [9.48, 10.23, 3.1], [6.48, 0.95, 0.43], [3.12, 8.71, 0.45], [5.32, 6.73, 0.5], [9.3, 2.47, 3.09], [1.68, 1.8, 9.38], [8.74, 4.75, 2.35], [0.74, 5.37, 1.3], [4.71, 6.73, 6.85], [4.01, 9.01, 6.71], [7.63, 7.09, 1.02], [4.25, 2.12, 9.74], [8.68, 7.84, 7.17], [7.17, 3.56, 4.22], [0.84, 5.78, 8.9], [1.76, 6.21, 4.6], [2.06, 2.9, 7.01], [4.5, 3.48, 4.2], [4.51, 4.35, 0.85], [3.22, 8.53, 4.28], [7.77, 4.5, 6.56], [2.73, 4.62, 2.87], [6.96, 6.77, 5.64], [5.02, 0.59, 7.86], [1.63, 2.09, 3.06], [9.48, 1.5, 9.4], [2.06, 7.22, 2.36], [3.81, 0.89, 3.51], [8.32, 2.85, 0.76], [8.47, 3.89, 8.74], [9.32, 7.45, 9.58], [9.39, 5.91, 5.25], [8.2, 6.98, 3.42], [0.79, 9.77, 0.01], [2.8, 0.9, 1.04], [2.76, 10.06, 8.54], [5.64, 7.82, 3.0], [10.02, 8.07, 1.71], [0.67, 7.07, 6.66], [2.61, 7.55, 8.26], [1.79, 9.27, 6.3], [4.25, 6.1, 4.5], [8.62, 9.94, 8.31], [4.92, 8.33, 8.91], [6.0, 8.97, 0.84], [6.96, 4.87, 0.46], [2.37, 5.52, 6.86], [7.15, 1.87, 8.63], [5.59, 0.1, 5.43], [0.48, 8.85, 8.16], [6.18, 0.12, 2.87], [8.61, 9.75, 0.56], [0.26, 1.43, 1.23], [6.08, 2.83, 2.18], [0.1, 4.29, 6.8], [0.69, 0.82, 7.49], [4.12, 4.15, 6.54], [7.48, 9.07, 4.59], [0.51, 4.18, 3.91]], "Mo": [[6.29, 5.36, 2.86], [6.92, 6.33, 8.5], [3.32, 1.21, 6.03], [2.76, 4.12, 8.94], [0.46, 8.31, 4.34], [6.03, 2.54, 6.43]], "P": [[4.05, 6.23, 2.2], [9.1, 3.36, 5.14], [7.76, 8.82, 2.41], [5.37, 8.2, 5.13], [4.43, 5.96, 8.88], [7.3, 0.49, 6.8], [2.39, 4.0, 5.07], [1.22, 7.55, 0.01], [7.95, 1.14, 2.02], [4.12, 9.36, 2.32], [3.83, 2.68, 2.21], [9.2, 5.88, 7.72], [6.18, 3.0, 10.26], [1.72, 0.21, 4.42], [5.82, 1.8, 4.15], [5.89, 4.88, 5.48], [9.07, 5.38, 0.14], [7.28, 8.52, 9.37], [4.55, 10.27, 9.99], [0.02, 6.24, 3.14]]}}, "density": {"method": "The volume that VASP's r²SCAN gave after the learned potential's quench.", "known_error": "Against 31 measured amorphous metals it was 3% high on average, and its root-mean-square error in a change was 9%.", "g_per_cm3": 8.15}}